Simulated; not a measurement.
{"formula": "NaCrVO5", "space_group": "C2/c", "property": "relaxed structure and formation energy", "method": {"name": "r²SCAN+U (U = 1 eV on Cr and 1 eV on V)", "program": "dft", "known_error": "On oxides and halides with a U in our tests, it missed measured formation enthalpies by 0.03 eV per atom and volumes by 1% on average. Its competing phases and elements may have used any of our builds. Put on one zero, their energies agreed within 0.13 meV per atom in nine of ten, but about one magnetic run in fifty ended in another state."}, "notes": ["A learned potential took the relaxation's first steps, and DFT finished it. No distortion of lower symmetry was looked for, except any that an order of spins or orbitals brings, so the crystal may be unstable against one.", "The hull is built from a list of measured and predicted phases of these elements, in the same method. Most of those were relaxed by a learned potential and then loosely by DFT, which in a few left the potential's cell as it was.", "The energies of the metals with a U, and of O₂, F₂ and Cl₂, each have a shift that is fitted to measured formation enthalpies.", "A label such as O1 counts that element's sites, in the structure's order.", "The formation energy is relative to bcc Na, Cr's fitted energy, V's fitted energy and O₂'s fitted energy.", "Our list of phases has no other structure of this formula, so none was compared.", "Its gap is called direct or indirect in the zone of the magnetic cell, which is twice as large as the crystal's primitive cell and folds its bands.", "r²SCAN+U can choose the wrong magnetic order, or give one to a crystal that really has none."], "caution": "Some of these results are doubtful; see the notes after them.", "values": {"formation_energy_eV_per_atom": -2.246, "energy_above_hull_meV_per_atom": 36, "band_gap_eV": 0.13, "gap_is_direct": false, "least_direct_gap_eV": 0.15, "density_g_per_cm3": 3.63, "volume_Å3_per_atom": 11.78, "magnetic_order": "antiferromagnetic", "kind_of_order_is_decided_in_this_method": true, "net_moment_μB_per_formula_unit": 0.0, "dimensions_of_bonding": 3, "is_polar": false, "nearest_neighbours_Å": {"V–O": 1.71, "Cr–O": 1.8, "Na–O": 2.38}, "neighbours": {"Na": "7 O (1 at 2.38, 4 at 2.50 and 2 at 2.51 Å)", "Cr": "6 O (2 at 1.80, 2 at 1.95 and 2 at 1.98 Å) [CrO₆ octahedron]", "V": "4 O at 1.71 Å [VO₄ tetrahedron]", "O1": "2 Cr at 1.80 Å (151° apart) and 1 Na at 2.38 Å", "O2": "1 V at 1.71 Å, 1 Cr at 1.98 Å (V–O–Cr 127°) and 2 Na at 2.50 and 2.51 Å", "O3": "1 V at 1.71 Å, 1 Cr at 1.95 Å (V–O–Cr 145°) and 1 Na at 2.50 Å"}, "shortest_distances_of_other_pairs_Å": {"Na–V": 3.13, "Cr–V": 3.31, "Na–Cr": 3.33, "Cr–Cr": 3.48, "V–V": 3.96, "Na–Na": 3.97}, "lowest_mixture_of_other_formulas": [{"formula": "Na3Cr2V3O12", "space_group": "Ia-3d", "share_of_atoms": 0.625, "formation_energy_eV_per_atom": -2.414, "structure_is_from": "the Materials Project"}, {"formula": "NaCr3O8", "space_group": "C2/m", "share_of_atoms": 0.25, "formation_energy_eV_per_atom": -1.916, "structure_is_from": "the Materials Project"}, {"formula": "NaV3O8", "space_group": "P2_1/m", "share_of_atoms": 0.125, "formation_energy_eV_per_atom": -2.35, "structure_is_from": "the Materials Project"}], "energy_above_that_mixture_meV_per_atom": 36}, "structure": {"cell": {"a": 6.715, "b": 8.782, "c": 6.964, "beta": 113.37}, "sites": [["Na", "4e", 0, 0.3228, 0.25], ["Cr", "4a", 0, 0, 0], ["V", "4e", 0, 0.6794, 0.25], ["O", "4e", 0, 0.0513, 0.25], ["O", "8f", 0.0969, 0.2075, 0.6058], ["O", "8f", 0.198, 0.4382, 0.9115]], "relaxed_in": "r²SCAN+U (U = 1 eV on Cr and 1 eV on V)", "before_relaxation": {"source": "a calculated one from the Alexandria database", "space_group": "C2/c", "cell": {"a": 6.896, "b": 8.932, "c": 7.119, "beta": 113.71}, "sites": [["Na", "4e", 0, 0.3218, 0.25], ["Cr", "4a", 0, 0, 0], ["V", "4e", 0, 0.6778, 0.25], ["O", "4e", 0, 0.0501, 0.25], ["O", "8f", 0.0919, 0.2088, 0.603], ["O", "8f", 0.1987, 0.4408, 0.9073]]}}, "notes_on_the_results": {"notes": ["Through its 7 O, Na shares edges with 2 Na, 4 Cr and 1 V, and corners with 4 V. Through its 6 O, Cr shares edges with 4 Na, and corners with 2 Cr (Cr–O–Cr 151°) and 4 V. Through its 4 O, V shares an edge with 1 Na, and corners with 4 Na and 4 Cr.", "Occupations of the d shells' natural orbitals, out of 1 for each spin, with U = 1 eV on Cr and 1 eV on V: Cr, majority 0.97, 0.81, 0.69, 0.38, 0.33 and minority 0.32, 0.28, 0.17, 0.15, 0.12; V, majority 0.37, 0.35, 0.34, 0.31, 0.26 and minority 0.36, 0.34, 0.33, 0.31, 0.26.", "The electrons with a U may settle in several states, and this is the lowest that a search found in this cell.", "In our tests on oxides of tetravalent or pentavalent Cr, so narrow a gap in r²SCAN with a U was typically a quarter of HSE06's. So it may be several times too narrow, though the only one that we could set against measurement was too wide."]}, "run_times": {"relaxation_and_ground_state": ["The learned potential PET-OMat, first guess at the structure, which DFT may not use (16 atoms): 10 s on 4 vCPUs (AMD EPYC).", "r²SCAN+U single point, 7 runs (16 atoms): from 11 s (96 k-points, light settings) to 25 s (48 k-points, spin-polarised) on 4 vCPUs (Intel Xeon), summing to 2.4 min.", "r²SCAN+U single point, 27 runs (spin-polarised): from 7 s (16 atoms, 120 k-points, light settings) to 1.9 min (32 atoms, 120 k-points) on 16 vCPUs (Intel Xeon), summing to 16 min.", "r²SCAN+U search for the lowest filling of the orbitals, 2 runs (spin-polarised, light settings): 36 s (32 atoms, 8 k-points) and 65 s (16 atoms, 18 k-points) on 4 vCPUs (Intel Xeon).", "r²SCAN+U relaxation, 4 runs (spin-polarised): from 32 s (16 atoms, 100 k-points, 8 steps) to 2.0 min (32 atoms, 50 k-points, 7 steps) on 16 vCPUs (Intel Xeon), summing to 4.3 min.", "r²SCAN+U single point with band energies, 4 runs (32 atoms, 120 k-points, spin-polarised): from 1.7 min (bands at 62 k-points) to 2.3 min (bands at 219 k-points) on 16 vCPUs (Intel Xeon), summing to 7.6 min.", "Together these used 7.7 vCPU-hours."]}}